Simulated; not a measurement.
{"formula": "MnFe2O4", "space_group": "Fd-3m", "property": "the electronic and static permittivities, Born charges and optical vibrations at Γ", "method": {"name": "the dielectric response, starting from the crystal as relaxed in r²SCAN0", "program": "our DFT code", "run_in": "PBEsol+U", "as_run": ["Perturbation theory here doesn't take r²SCAN0 with spin, so the crystal was relaxed again in PBEsol+U, with a U of 3.5 eV on Fe and 3.9 eV on Mn. Its cell is then 1.6% larger, and its gap on the k-mesh is 0.87 eV."], "in_general": "Perturbation theory gives the electronic permittivity and Born charges, without dispersion corrections. Where it can't take the ground state's functional, the crystal is relaxed in another. Harmonic vibrations give the ions' part. Against measurements, r²SCAN's electronic permittivity was typically 5% off (HSE06's 2%), at worst 31% high or 66% low, and the top frequency 3%. Across 120 crystals, r²SCAN's static permittivity was typically 4% off below 20, and 21% above. Our DFT code gives the electrons' response and force constants. A repeat uses VASP. Our own scripts take slopes where VASP gives only forces or Berry phases, impose symmetry and sum rules, find the modes, and apply Gonze and Lee's formulas.", "caveats": ["In our tests on other crystals, without a U, PBEsol's electronic permittivity was typically 10% above measurement, and more at narrow gaps.", "It is calculated as a normal spinel, with all the Mn on the tetrahedral sites. Real samples are partly inverted."]}, "notes": ["Our DFT code calculated the response to a field and the vibrations at Γ by perturbation theory in PBEsol+U, for the relaxed crystal, in its magnetic order."], "structure": {"origin_choice": 2, "cell": {"a": 8.482}, "sites": [["Mn", "8a", 0.125, 0.125, 0.125], ["Fe", "16d", 0.5, 0.5, 0.5], ["O", "32e", 0.2621, 0.2621, 0.2621]], "relaxed_in": "r²SCAN0", "starting_structure": "a measured one from the Crystallography Open Database"}, "values": {"electronic_permittivity": 6.67, "static_permittivity": 19.4, "refractive_index": 2.582, "birefringence": 0, "lowest_optical_vibration_at_Γ_in_cm⁻¹": 118, "highest_vibration_at_Γ_without_the_longitudinal_shift_in_cm⁻¹": 616, "highest_vibration_at_Γ_with_the_longitudinal_shift_in_cm⁻¹": 616}, "notes_on_the_results": {"notes": ["Perturbation theory here doesn't take r²SCAN0 with spin, so the crystal was relaxed again in PBEsol+U, with a U of 3.5 eV on Fe and 3.9 eV on Mn. Its cell is then 1.6% larger, and its gap on the k-mesh is 0.87 eV. In our tests on other crystals, without a U, PBEsol's electronic permittivity was typically 10% above measurement, and more at narrow gaps.", "Electronic permittivity ε∞, with the ions held: 6.67. Well below the gap and above the vibrations, the mean gives a refractive index of 2.582.", "Born charges in e, as means over directions: Mn +2.26, Fe +3.54 (principal values +2.73, +2.73 and +5.15), O −2.33.", "Static permittivity, with the ions free and the cell held: 19.4. Of the 12.7 that the ions add to the mean, 10.8 comes from the vibration at 293 cm⁻¹ (kinetic energy 56% O, 32% Fe and 12% Mn) and 1.08 from that at 340 cm⁻¹ (65% Fe, 21% O and 14% Mn). The lowest vibration that adds 0.1 or more is at 172 cm⁻¹ (46% Mn and 45% Fe), and adds 0.15. The polar vibrations' mean frequency, weighted by what each adds and taken over inverse squares, is 298 cm⁻¹.", "Optical vibrations at Γ, without the longitudinal shift, in cm⁻¹: 118 (×3), 172* (×3), 187 (×3), 200 (×2), 293* (×3), 303 (×3), 332 (×2), 333 (×3), 340* (×3), 396, 443 (×2), 448 (×3), 511* (×3), 543 (×3), 598, 616. Those marked * are infrared-active. The lowest one's kinetic energy is 91% Fe, and the highest one's 100% O. With the field that a long polar wave brings, the polar vibrations reach 581 cm⁻¹ at most, so the highest frequency is still the 616 of one that isn't polar."]}, "run_times": {"this_calculation": ["Our DFT code, PBEsol+U single point, 2 runs (14 atoms, spin-polarised): 7 s (4×4×4 k-mesh) and 28 s (6×6×6 k-mesh) on 4 vCPUs (Intel Xeon).", "Our DFT code, PBEsol+U relaxation (14 atoms, 5×5×5 k-mesh, spin-polarised, 5 steps): 28 s on 4 vCPUs (Intel Xeon).", "Our DFT code, PBEsol+U single point with band energies, 2 runs (14 atoms, 6×6×6 k-mesh, spin-polarised): 23 s (bands at 2 k-points) and 51 s (bands at 47 k-points) on 4 vCPUs (Intel Xeon).", "Our DFT code, PBEsol+U DFPT Γ-point phonons, permittivity and Born charges with their ground state (14 atoms, 5×5×5 k-mesh, 8×8×8 k-mesh for the field's response in a reduced basis, spin-polarised): 2.0 min on 16 vCPUs (AMD EPYC).", "Together these used 42 vCPU-minutes."]}}